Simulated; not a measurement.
{"formula": "Ba5RhI5", "space_group": "C2/m", "property": "relaxed structure and formation energy", "method": {"name": "r²SCAN+rVV10", "program": "our DFT code"}, "notes": ["A learned potential took the relaxation's first steps, and DFT finished it. No distortion of lower symmetry was looked for, except any that an order of spins or orbitals brings, so the crystal may be unstable against one.", "The values with spin–orbit coupling rest on a further run, with no atom moved. All the others leave it out. In our tests on six compounds, our DFT code and VASP differed by 0.01 eV per atom on average in the coupling's effect on the formation energy.", "The hull is built from a list of measured and predicted phases of these elements, in the same method. Most of those were relaxed by a learned potential and then loosely by DFT, which in a few left the potential's cell as it was.", "In our tests the cohesive energies of 22 transition metals missed by 0.4 eV per atom on average, and a compound carries its elements' errors in proportion.", "A label such as Ba1 counts that element's sites, in the structure's order.", "The formation energy is relative to bcc Ba, fcc Rh and solid I₂.", "Our list of phases has no other structure of this formula, so none was compared."], "caution": "Some of these results are doubtful; see the notes after them.", "values": {"formation_energy_eV_per_atom": -1.493, "energy_above_hull_meV_per_atom": 19, "cohesive_energy_eV_per_atom": 3.69, "band_gap_eV": 0.0, "states_at_fermi_level_per_eV_per_atom": 0.32, "unenhanced_sommerfeld_coefficient_mJ_per_K2_per_mol_of_atoms": 0.76, "density_g_per_cm3": 4.77, "volume_Å3_per_atom": 45.04, "magnetic_order": "none", "formation_energy_with_spin_orbit_eV_per_atom": -1.48, "band_gap_with_spin_orbit_eV": 0.0, "states_at_fermi_level_with_spin_orbit_per_eV_per_atom": 0.32, "dimensions_of_bonding": 3, "is_polar": false, "nearest_neighbours_Å": {"Ba–Rh": 2.9, "Ba–I": 3.43}, "neighbours": {"Ba1": "2 Rh at 3.52 Å and 4 I (2 at 3.55 and 2 at 3.56 Å)", "Ba2 and Ba3": "1 Rh at 2.90 to 2.92 Å and 5 I at 3.43 to 3.74 Å", "Rh": "6 Ba (2 at 2.90, 2 at 2.92 and 2 at 3.52 Å) [octahedron, uneven bonds]", "I1": "4 Ba (2 at 3.43 and 2 at 3.47 Å)", "I2": "5 Ba at 3.50 to 3.58 Å", "I3": "5 Ba at 3.56 to 3.74 Å"}, "lowest_mixture_of_other_formulas": [{"formula": "Ba4RhI3", "space_group": "P2/c", "share_of_atoms": 0.727, "formation_energy_eV_per_atom": -1.292, "structure_is_from": "Alexandria"}, {"formula": "BaI2", "space_group": "Pnma", "share_of_atoms": 0.273, "formation_energy_eV_per_atom": -2.096, "structure_is_from": "the Materials Project"}], "energy_above_that_mixture_meV_per_atom": 19}, "structure": {"cell": {"a": 15.579, "b": 7.034, "c": 9.604, "beta": 109.69}, "sites": [["Ba", "2a", 0, 0, 0], ["Ba", "4i", 0.3576, 0, 0.7101], ["Ba", "4i", 0.3604, 0, 0.1374], ["Rh", "2b", 0, 0.5, 0], ["I", "2d", 0, 0.5, 0.5], ["I", "4i", 0.1644, 0, 0.8182], ["I", "4i", 0.1903, 0, 0.334]], "relaxed_in": "r²SCAN+rVV10", "before_relaxation": {"source": "a calculated one from the Alexandria database", "space_group": "C2/m", "cell": {"a": 16.29, "b": 6.998, "c": 9.869, "beta": 109.2}, "sites": [["Ba", "2a", 0, 0, 0], ["Ba", "4i", 0.358, 0, 0.7068], ["Ba", "4i", 0.3649, 0, 0.1435], ["Rh", "2b", 0, 0.5, 0], ["I", "2d", 0, 0.5, 0.5], ["I", "4i", 0.1747, 0, 0.8335], ["I", "4i", 0.1962, 0, 0.3305]]}}, "notes_on_the_results": {"notes": ["The states at the Fermi level are averaged over about 0.1 eV. Its bands overlap so little that this average may be what gives it most of them, so they and the Sommerfeld coefficient are only rough.", "Through its 4 I, Ba1 shares edges with 2 Ba, and corners with 12 Ba (Ba–I–Ba 79 to 170°). Through its 5 I, Ba2 shares edges with 5 Ba, and corners with 9 Ba (Ba–I–Ba 71 to 180°). Through its 5 I, Ba3 shares edges with 6 Ba, and corners with 7 Ba (Ba–I–Ba 71 to 180°). That count leaves out Rh.", "The relaxed crystal is itself among the listed phases, one from Alexandria.", "No lower state came from starting with parallel spins.", "Any gap is under 0.05 eV, as the valence and conduction bands touch or nearly do.", "With spin–orbit coupling it has no gap, as the last band that the electrons could fill and the next touch. Without it there is none, as they touch."], "on_the_method": {"known_error": "On compounds with a large volume per atom in our tests, it missed measured formation enthalpies by 0.06 eV per atom and volumes by 1.7% on average. Its competing phases and elements may have used any of our builds. Put on one zero, their energies agreed within 0.13 meV per atom in nine of ten, but about one magnetic run in fifty ended in another state."}}, "run_times": {"relaxation_and_ground_state": ["The learned potential PET-MAD, first guess at the structure, which DFT may not use (11 atoms): 12 s on 4 vCPUs (Intel Xeon).", "Our DFT code, r²SCAN+rVV10 single point, 2 runs (11 atoms): 9 s (36 k-points, light settings) and 23 s (30 k-points, spin-polarised) on 4 vCPUs (AMD EPYC).", "Our DFT code, r²SCAN+rVV10 single point, 2 runs (11 atoms, 36 k-points, spin-polarised, light settings): 12 to 14 s each on 16 vCPUs (Intel Xeon).", "Our DFT code, r²SCAN+rVV10 relaxation, 2 runs (11 atoms): 34 s (200 k-points, 2 steps) and 62 s (100 k-points, 6 steps) on 16 vCPUs (Intel Xeon).", "Our DFT code, r²SCAN+rVV10 single point with band energies (11 atoms, 108 k-points, bands at 141 k-points): 18 s on 16 vCPUs (Intel Xeon).", "Our DFT code, r²SCAN+rVV10 single point with density of states (11 atoms, 36 k-points, 288-point k-mesh for the density of states): 23 s on 16 vCPUs (Intel Xeon).", "Our DFT code, r²SCAN+rVV10+SOC single point with density of states (11 atoms, 36 k-points, 288-point k-mesh for the density of states): 6.9 min on 16 vCPUs (Intel Xeon).", "Our DFT code, r²SCAN+rVV10+SOC single point with band energies (11 atoms, 36 k-points, bands at 11 k-points): 34 s on 16 vCPUs (Intel Xeon).", "Together these used 2.8 vCPU-hours."]}}